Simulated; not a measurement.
{"formula": "HoNiSb", "space_group": "F-43m", "property": "dielectric response", "method": {"name": "r²SCAN perturbation theory, at 0 K", "program": "our DFT code", "known_error": "In our tests against measurements, in r²SCAN, electronic permittivities over 5, in transition metals' compounds, were typically 16% too high (12 crystals), and static ones under 20 in those compounds were 13% off (10, mostly measured at room temperature), but no tested crystal had 4f in the core without being an oxide."}, "notes": ["In our tests on crystals that have gaps under 1.5 eV and no Pb or Bi, the electronic permittivity was up to 40% off.", "The indices and the reflectance, at normal incidence, hold well below the gap and above the vibrations, and the polarisability is by Clausius and Mossotti's relation.", "The listed frequencies are harmonic, at Γ and transverse, with each degenerate set given once. Stability away from Γ wasn't calculated.", "The static permittivity is for a cell that keeps its shape, so it leaves out any part from a piezoelectric strain.", "The values leave out spin–orbit coupling.", "The remaining notes are on the crystal's structure and ground state.", "Ho is calculated as trivalent, with its 4f electrons held in the core, so their moment and levels are left out. Its PAW file is pslibrary's, regenerated with an added f projector that was set by agreement with VASP.", "The ground state's values with spin–orbit coupling are our DFT code's without it, plus the changes that VASP finds in r²SCAN, since our DFT code can't add it with our PAW files that hold 4f electrons in the core."], "caution": "Some of these results are doubtful; see the notes after them.", "values": {"static_permittivity": 19.7, "electronic_permittivity": 16.7, "ionic_permittivity": 2.96, "refractive_index": 4.09, "principal_refractive_indices": [4.085, 4.085, 4.085], "birefringence": 0.0, "reflectance_below_the_gap": 0.368, "electronic_polarisability_Å3_per_formula_unit": 12.5, "static_permittivity_tensor": [[19.7, 0, 0], [0, 19.7, 0], [0, 0, 19.7]], "electronic_permittivity_tensor": [[16.7, 0, 0], [0, 16.7, 0], [0, 0, 16.7]], "born_charges_e": [{"site": "Ho", "mean": 2.1}, {"site": "Ni", "mean": -2.28}, {"site": "Sb", "mean": 0.18}], "infrared_active_frequencies_cm-1": [162, 177], "permittivity_that_each_adds": [0.18, 2.79], "other_optical_frequencies_cm-1": [], "highest_polar_longitudinal_frequency_cm-1": 191}, "structure": {"cell": {"a": 6.288}, "sites": [["Ho", "4a", 0, 0, 0], ["Ni", "4c", 0.25, 0.25, 0.25], ["Sb", "4b", 0.5, 0.5, 0.5]], "relaxed_in": "r²SCAN", "starting_structure": "a measured one from the Crystallography Open Database"}, "ground_state": {"method": "r²SCAN", "program": "our DFT code", "energy_above_hull_meV_per_atom": 0, "magnetic_order_without_4f_moments": "none"}, "notes_on_the_results": {"notes": ["The k-mesh may be coarse for the vibrations. It wasn't refined further, since a small error in their forces would change the static permittivity by under 4%.", "The least direct gap is only 1.32 eV in r²SCAN, whose gaps are usually too narrow, so the electronic permittivity and the figures that grow with it may be too large. In our tests r²SCAN's ε∞ was 7% above measurement in GaAs, but 29% in Cu₂O, whose band edge has d states.", "Of the 2.96 that the ions add to the mean permittivity, 2.79 comes from the vibration at 177 cm⁻¹ (kinetic energy 83% Ni and 12% Ho). The lowest vibration that adds 0.1 or more is at 162 cm⁻¹ (60% Sb and 40% Ho), and adds 0.18. The polar vibrations' mean frequency, weighted by what each adds and taken over inverse squares, is 176 cm⁻¹.", "The lowest optical vibration's kinetic energy is 60% Sb and 40% Ho, and the highest one's 83% Ni and 12% Ho.", "The remaining notes are on the crystal's structure and ground state.", "Without spin–orbit coupling, a narrow gap in r²SCAN of a compound of Sb, Te, Hg or Tl can be too wide as well as too narrow."]}, "run_times": {"this_property": ["Our DFT code, r²SCAN DFPT Γ-point phonons, permittivity and Born charges with their ground state (3 atoms, 7×7×7 k-mesh, 10×10×10 non-uniform k-mesh for the field's response in a reduced basis): 2.0 min on 4 vCPUs (AMD EPYC)."]}}